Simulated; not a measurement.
{"formula": "Cs2Se3", "space_group": "Cmc2_1", "property": "shifts of the vibrations at Γ with pressure", "method": {"name": "harmonic modes at Γ, from force constants by displacements in r²SCAN+rVV10, in cells with 2% less and more volume, with the shape and atoms relaxed", "program": "The DFT code, with our own scripts for the modes and their slopes", "known_error": "In our tests on 14 insulators without moments, half of 62 measured slopes, all under 10 cm⁻¹ per GPa, were met within 0.4, and nine in ten within 1.1."}, "notes": ["A Grüneisen parameter is −d ln ν/d ln V, and a slope is that times the frequency over the bulk modulus, both at zero pressure and 0 K.", "Under 50 cm⁻¹ neither a Grüneisen parameter nor a slope counts as a value, since a small error in the forces can change them much.", "In our tests, two codes' Grüneisen parameters differed by up to 0.15 for lines above 170 cm⁻¹, and mostly by up to 0.4 for those from 90 to 150, and none under 90 was compared. For a line near 90 cm⁻¹ that pressure softens fast, they were −5.9 and −4.4.", "Polar modes are taken at their transverse frequencies."], "caution": "The crystal's structure or ground state is in some doubt; see the notes after the results.", "structure": {"cell": {"a": 7.907, "b": 11.497, "c": 8.147}, "sites": [["Cs", "4a", 0, 0.076, 0], ["Cs", "4a", 0, 0.4052, 0.2213], ["Se", "4a", 0, 0.2877, 0.6777], ["Se", "8b", 0.2375, 0.3328, 0.8463]], "relaxed_in": "r²SCAN+rVV10", "starting_structure": "a measured one from the Crystallography Open Database"}, "values": {"highest_mode_slope_cm-1_per_GPa": -0.3, "highest_mode_gruneisen_parameter": -0.02, "least_gruneisen_parameter_of_modes_from_50_cm-1": -0.2, "modes": [{"frequency_cm-1": 28, "symmetry": "B1", "allowed_in": "Raman and infrared", "gruneisen_parameter": null, "slope_cm-1_per_GPa": null, "kinetic_energy_and_motion": "Cs 57%, Se 43%"}, {"frequency_cm-1": 29, "symmetry": "A2", "allowed_in": "Raman", "gruneisen_parameter": null, "slope_cm-1_per_GPa": null, "kinetic_energy_and_motion": "Se 57%, Cs 43%"}, {"frequency_cm-1": 32, "symmetry": "A1", "allowed_in": "Raman and infrared", "gruneisen_parameter": null, "slope_cm-1_per_GPa": null, "kinetic_energy_and_motion": "Cs 54%, Se 46%"}, {"frequency_cm-1": 43, "symmetry": "A2", "allowed_in": "Raman", "gruneisen_parameter": null, "slope_cm-1_per_GPa": null, "kinetic_energy_and_motion": "Cs 77%, Se 23%"}, {"frequency_cm-1": 49, "symmetry": "B1", "allowed_in": "Raman and infrared", "gruneisen_parameter": null, "slope_cm-1_per_GPa": null, "kinetic_energy_and_motion": "Se 64%, Cs 36%"}, {"frequency_cm-1": 53, "symmetry": "A2", "allowed_in": "Raman", "gruneisen_parameter": 2.2, "slope_cm-1_per_GPa": 8.1, "kinetic_energy_and_motion": "Cs 53%, Se 47%"}, {"frequency_cm-1": 54, "symmetry": "B2", "allowed_in": "Raman and infrared", "gruneisen_parameter": 1.1, "slope_cm-1_per_GPa": 4.0, "kinetic_energy_and_motion": "Cs 65%, Se 35%"}, {"frequency_cm-1": 57, "symmetry": "A1", "allowed_in": "Raman and infrared", "gruneisen_parameter": 1.7, "slope_cm-1_per_GPa": 6.7, "kinetic_energy_and_motion": "Cs 91%"}, {"frequency_cm-1": 60, "symmetry": "A1", "allowed_in": "Raman and infrared", "gruneisen_parameter": 1.9, "slope_cm-1_per_GPa": 8.0, "kinetic_energy_and_motion": "Cs 93%"}, {"frequency_cm-1": 61, "symmetry": "B2", "allowed_in": "Raman and infrared", "gruneisen_parameter": 1.0, "slope_cm-1_per_GPa": 4.2, "kinetic_energy_and_motion": "Cs 87%"}, {"frequency_cm-1": 63, "symmetry": "B2", "allowed_in": "Raman and infrared", "gruneisen_parameter": 2.1, "slope_cm-1_per_GPa": 9.0, "kinetic_energy_and_motion": "Cs 87%"}, {"frequency_cm-1": 74, "symmetry": "A1", "allowed_in": "Raman and infrared", "gruneisen_parameter": 1.4, "slope_cm-1_per_GPa": 7.5, "kinetic_energy_and_motion": "Se 51%, Cs 49%"}, {"frequency_cm-1": 75, "symmetry": "B2", "allowed_in": "Raman and infrared", "gruneisen_parameter": 1.7, "slope_cm-1_per_GPa": 8.7, "kinetic_energy_and_motion": "Se 58%, Cs 42%"}, {"frequency_cm-1": 80, "symmetry": "A2", "allowed_in": "Raman", "gruneisen_parameter": 2.0, "slope_cm-1_per_GPa": 10.9, "kinetic_energy_and_motion": "Se 90%; turns Se₃ groups"}, {"frequency_cm-1": 83, "symmetry": "B1", "allowed_in": "Raman and infrared", "gruneisen_parameter": 2.1, "slope_cm-1_per_GPa": 11.9, "kinetic_energy_and_motion": "Se 72%, Cs 28%; turns Se₃ groups"}, {"frequency_cm-1": 91, "symmetry": "A2", "allowed_in": "Raman", "gruneisen_parameter": 1.7, "slope_cm-1_per_GPa": 10.7, "kinetic_energy_and_motion": "Se 83%, Cs 17%; turns Se₃ groups"}, {"frequency_cm-1": 94, "symmetry": "A1", "allowed_in": "Raman and infrared", "gruneisen_parameter": 1.5, "slope_cm-1_per_GPa": 9.8, "kinetic_energy_and_motion": "Se 71%, Cs 29%"}, {"frequency_cm-1": 97, "symmetry": "B2", "allowed_in": "Raman and infrared", "gruneisen_parameter": 1.6, "slope_cm-1_per_GPa": 10.8, "kinetic_energy_and_motion": "Se 51%, Cs 49%"}, {"frequency_cm-1": 98, "symmetry": "B1", "allowed_in": "Raman and infrared", "gruneisen_parameter": 1.8, "slope_cm-1_per_GPa": 12.3, "kinetic_energy_and_motion": "Se 73%, Cs 27%; turns Se₃ groups"}, {"frequency_cm-1": 105, "symmetry": "A1", "allowed_in": "Raman and infrared", "gruneisen_parameter": 1.2, "slope_cm-1_per_GPa": 9.1, "kinetic_energy_and_motion": "Se 77%, Cs 23%"}, {"frequency_cm-1": 116, "symmetry": "B2", "allowed_in": "Raman and infrared", "gruneisen_parameter": 1.3, "slope_cm-1_per_GPa": 10.7, "kinetic_energy_and_motion": "Se 93%; turns Se₃ groups"}, {"frequency_cm-1": 127, "symmetry": "A1", "allowed_in": "Raman and infrared", "gruneisen_parameter": 0.8, "slope_cm-1_per_GPa": 7.0, "kinetic_energy_and_motion": "Se 92%; bends Se₃ groups"}, {"frequency_cm-1": 130, "symmetry": "B2", "allowed_in": "Raman and infrared", "gruneisen_parameter": 1.0, "slope_cm-1_per_GPa": 8.7, "kinetic_energy_and_motion": "Se 89%; bends Se₃ groups"}, {"frequency_cm-1": 240, "symmetry": "B1", "allowed_in": "Raman and infrared", "gruneisen_parameter": -0.2, "slope_cm-1_per_GPa": -3.3, "kinetic_energy_and_motion": "Se 100%; stretches Se–Se antisymmetrically"}, {"frequency_cm-1": 245, "symmetry": "A2", "allowed_in": "Raman", "gruneisen_parameter": -0.03, "slope_cm-1_per_GPa": -0.5, "kinetic_energy_and_motion": "Se 100%; stretches Se–Se antisymmetrically"}, {"frequency_cm-1": 251, "symmetry": "A1", "allowed_in": "Raman and infrared", "gruneisen_parameter": -0.15, "slope_cm-1_per_GPa": -2.7, "kinetic_energy_and_motion": "Se 100%; stretches Se–Se symmetrically"}, {"frequency_cm-1": 252, "symmetry": "B2", "allowed_in": "Raman and infrared", "gruneisen_parameter": -0.02, "slope_cm-1_per_GPa": -0.3, "kinetic_energy_and_motion": "Se 100%; stretches Se–Se symmetrically"}], "bulk_modulus_GPa": 14, "percent_change_of_axes_for_1_percent_of_volume": {"a": 0.35, "b": 0.2, "c": 0.46}}, "ground_state": {"method": "r²SCAN+rVV10", "program": "dft", "energy_above_hull_meV_per_atom": 0, "magnetic_order": "none"}, "notes_on_the_results": {"notes": ["A separate calculation of its harmonic spectrum, by frozen waves, found no imaginary mode at its own wavevectors.", "The remaining notes are on the crystal's structure and ground state.", "At its size, the gap in r²SCAN+rVV10 is typically 20 to 40% too narrow, by our tests, and can be under half the real one."]}, "run_times": {"this_property": ["r²SCAN+rVV10 relaxation in a fixed cell, 8 runs (10 atoms, 128 k-points): from 17 s (3 steps) to 36 s (5 steps) on 16 vCPUs (AMD EPYC), summing to 3.6 min.", "r²SCAN+rVV10 finite-difference Γ-point phonons with their ground state (10 atoms, 60 k-points): 7 s on one H100 GPU.", "r²SCAN+rVV10 finite-difference Γ-point phonons with their ground state, 3 runs (10 atoms, 288 k-points): 6.3 to 10 min each on 16 vCPUs, summing to 26 min.", "Together these used 7.9 vCPU-hours and 7 s of an H100."]}}